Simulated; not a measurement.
{"material": "amorphous Sb₃₂Si₇Te₆₁", "nominal_atomic_percent": {"Sb": 32.0, "Si": 7.0, "Te": 61.0}, "how_its_cells_were_made": "A learned potential (a NEP) cooled 6 melts of about 100 atoms (starting temperature 1200 K) at 0.7 to 2.1 K/ps, under 0.3 GPa, and another, PET-MAD, annealed them. VASP, in r²SCAN+rVV10 without spin, then relaxed each glass's atoms and volume at 0 K. The melts were cooled under a load, which was chosen to bring six trial glasses near their measured densities. So fast a quench leaves more disorder than a real glass has, and the composition may really crystallise or unmix.", "cell": "Number 3 of 6. One cell's values scatter about the glass's.", "atoms_in_the_cell": {"Sb": 32, "Si": 7, "Te": 61}, "structure": {"method": "A learned potential's quench, last relaxed in r²SCAN+rVV10 by our DFT code.", "cubic_cell_side_angstrom": 15.269, "positions_angstrom": {"Sb": [[14.67, 6.16, 13.55], [10.77, 11.66, 3.04], [10.99, 4.51, 2.28], [2.79, 14.43, 0.45], [0.07, 6.46, 2.38], [12.54, 15.24, 6.2], [7.35, 13.3, 5.01], [7.24, 11.86, 1.13], [12.34, 0.44, 10.22], [8.77, 5.31, 5.77], [3.48, 5.79, 15.18], [8.48, 7.16, 12.37], [2.93, 2.27, 3.02], [3.69, 10.94, 14.16], [1.18, 2.1, 6.04], [10.35, 2.32, 13.6], [12.33, 7.88, 13.9], [9.06, 1.36, 8.03], [4.7, 6.13, 6.52], [7.35, 4.2, 0.18], [9.09, 0.25, 1.73], [0.86, 5.01, 6.23], [12.33, 7.64, 5.04], [0.95, 8.26, 8.82], [15.21, 10.71, 3.19], [12.63, 3.85, 7.52], [3.65, 14.63, 5.93], [4.91, 14.32, 11.48], [5.58, 9.32, 8.72], [9.9, 9.33, 9.07], [14.2, 10.48, 5.91], [13.53, 15.27, 14.11]], "Si": [[6.18, 8.37, 0.37], [1.16, 12.5, 8.73], [5.39, 2.45, 6.87], [14.85, 10.25, 11.45], [15.1, 14.77, 2.86], [7.81, 11.91, 10.37], [3.6, 2.24, 13.44]], "Te": [[0.59, 0.97, 0.91], [4.0, 8.35, 4.88], [3.22, 3.04, 8.04], [4.72, 12.1, 5.37], [5.47, 13.2, 14.14], [14.04, 4.67, 0.56], [1.25, 8.26, 4.93], [5.41, 1.84, 11.71], [7.1, 7.62, 6.05], [6.54, 6.5, 1.99], [2.24, 0.15, 13.03], [2.48, 4.41, 12.86], [2.5, 5.0, 3.21], [10.04, 6.99, 3.47], [10.79, 6.23, 7.52], [3.97, 6.93, 9.18], [11.93, 1.51, 0.61], [14.02, 1.46, 4.03], [10.84, 2.87, 9.83], [12.87, 4.26, 12.19], [11.07, 14.73, 12.56], [7.76, 14.33, 10.97], [10.36, 14.13, 4.27], [14.73, 13.05, 6.89], [9.86, 10.9, 11.4], [14.52, 1.36, 8.05], [7.74, 7.47, 9.6], [13.68, 4.92, 4.69], [6.18, 0.1, 7.35], [8.03, 10.75, 3.75], [11.21, 7.16, 11.38], [1.29, 12.12, 15.07], [2.67, 14.5, 8.65], [8.27, 9.61, 14.98], [0.39, 12.65, 11.14], [1.48, 8.6, 11.59], [8.1, 11.3, 7.91], [5.4, 3.05, 4.41], [14.85, 5.21, 8.8], [4.62, 2.13, 0.56], [13.56, 12.95, 2.02], [9.8, 13.02, 0.37], [6.47, 14.67, 2.68], [5.1, 7.5, 13.52], [14.54, 2.02, 12.35], [5.65, 10.79, 11.14], [11.35, 10.53, 5.78], [1.88, 13.52, 3.62], [7.81, 4.46, 12.22], [8.44, 3.32, 2.83], [13.21, 8.8, 2.37], [13.49, 10.44, 13.57], [10.58, 2.11, 5.71], [4.57, 10.05, 1.47], [1.5, 7.81, 0.18], [7.88, 1.23, 14.49], [13.65, 9.59, 9.37], [10.75, 14.15, 8.41], [2.49, 10.56, 7.89], [7.12, 3.88, 8.04], [10.03, 5.08, 14.92]]}}, "density": {"method": "The volume that VASP's r²SCAN+rVV10 gave after the learned potential's quench.", "known_error": "It was about 4% under the measured density in 32 chalcogenide glasses and films.", "g_per_cm3": 5.54}, "thermal_conductivity": {"method": "Calculated by the harmonic theory of Allen and Feldman, in r²SCAN+rVV10 without spin, by our plane-wave PAW DFT code. That relaxed the cell's atoms again at its volume, to 0.003 eV/Å, and found its force constants by perturbation theory, at 300 eV and Γ. They were interpolated to 4×4×4 wavevectors, with the long-ranged forces of the Born charges. A mode's diffusivity sums its couplings to the others by the heat flux, and we gave that sum's delta function a Gaussian's standard deviation of 0.28 meV, which is four spacings of the lower half of the modes. The modes have Bose–Einstein statistics, and the structure is frozen at every temperature. Anharmonicity, the long free paths of sound waves, any electrons' heat and a film's interfaces are left out.", "known_error": "It usually reads low, and it failed its check on changes. For about 35 chalcogenide glasses and films at room temperature, it gave a median of about 0.75 of the measured value, and 0.6 to 1.15 for eight in ten. Most bulk selenides read about 0.7, as did Ge₂Sb₂Te₅, the best-measured film, while one laboratory's films and two Te-rich glasses mostly read high. It followed the changes among bulk Ge–Ga–Se glasses, but among like tellurides it did worse than assuming none. Other temperatures are unchecked, and many such glasses soften or crystallise below 600 K.", "at_300_k_w_per_m_k": 0.152, "along_x_y_and_z_at_300_k_w_per_m_k": [0.165, 0.164, 0.128], "by_temperature_w_per_m_k": {"100 K": 0.142, "150 K": 0.148, "200 K": 0.15, "250 K": 0.152, "300 K": 0.152, "400 K": 0.153, "500 K": 0.153, "600 K": 0.153}}, "dielectric_response": {"method": "Perturbation theory in r²SCAN+rVV10 by our DFT code, on one shifted k-point, with the ions' part from the harmonic modes at Γ. One soft mode can dominate that part in a cell.", "known_error": "These weren't checked against measurements, and defect levels in a quenched cell's gap can inflate them. In 99 chalcogenide cells the electronic constant was a median 6% above that of a method in VASP, and the static one 9%. In this cell, the program warned that the k-points may be too few for this response.", "electronic_dielectric_constant": 18.6, "static_dielectric_constant": 43.4, "mean_born_charges_e": {"Sb": 3.57, "Si": 2.31, "Te": -2.14}}, "notes_on_the_results": {"remarks": ["1 of the 6 melts showed Bragg peaks at first, and ended amorphous only when cooled again, faster."]}, "run_times": ["r²SCAN+rVV10 relaxation, perturbation theory with a field and Allen–Feldman sums in our DFT code (100 atoms): 3,202 s on 16 vCPUs (AMD EPYC)."]}